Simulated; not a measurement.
{"formula": "SrFeCr2O8", "space_group": "C2/m", "property": "lattice thermal conductivity", "of": {"temperature_K": 300}, "method": {"name": "harmonic phonons by finite displacements in r²SCAN+U", "program": "Our DFT code for the forces and phonopy 4.13 for the interpolation, with our own scripts for the force constants and sums", "known_error": "In our tests of r²SCAN, 11 of 136 crystals with a measured structure had an imaginary mode, and in 7 crystals whose lowest mode was at 20i to 73i cm⁻¹, VASP's lay within 9 cm⁻¹ of it."}, "notes": ["Its magnetic state has less symmetry than its space group, as has any distortion that comes with it, which can split modes, and where it makes two kinds of one named point, the softer is listed.", "Wavevectors q are in the reciprocal axes of the conventional cell.", "The remaining notes are on the crystal's structure and ground state.", "In our tests on oxides, the gap in r²SCAN with a U missed measured ones by 0.5 eV on average, and was about as often too wide as too narrow.", "r²SCAN+U can choose the wrong magnetic order, or give one to a crystal that really has none.", "With a U, an order of the d orbitals can distort a crystal far more than it really does."], "caution": "Some of these results are doubtful; see the notes after them.", "values": {"conductivity_W_per_m_K": null}, "structure": {"cell": {"a": 9.466, "b": 5.416, "c": 6.837, "beta": 91.35}, "sites": [["Sr", "2a", 0, 0, 0], ["Fe", "2c", 0, 0, 0.5], ["Cr", "4i", 0.3305, 0, 0.7696], ["O", "4i", 0.1614, 0, 0.699], ["O", "4i", 0.3387, 0, 0.0063], ["O", "8j", 0.0891, 0.2508, 0.3081]], "relaxed_in": "r²SCAN+U (U = 2.5 eV on Fe and 1 eV on Cr)", "starting_structure": "a calculated one from the Alexandria database"}, "ground_state": {"method": "r²SCAN+U", "program": "our DFT code", "energy_above_hull_meV_per_atom": 74, "magnetic_order": "ferromagnetic", "kind_of_order_is_decided_in_this_method": false}, "notes_on_the_results": {"notes": ["No conductivity was calculated, since the Boltzmann equation needs every phonon to be real.", "There are imaginary modes at 8 of the 8 wavevectors that were calculated. The lowest calculated mode is 69i cm⁻¹ at q = (0, 0, 1/2). It has 51% of its kinetic energy on Sr and 49% on O, and moves the atoms mostly along b. So the crystal would distort at 0 K, unless zero-point motion prevents it. Heat can make such a structure stable, which harmonic phonons can't show.", "Its d or f orbitals are ordered, and how its modes split depends on which of their states the search found.", "The remaining notes are on the crystal's structure and ground state.", "The crystal's relaxation began in space group P-3m1 with 12 atoms in the primitive cell, and didn't keep that symmetry.", "The magnetic order is undecided, since an order that lay near or below parallel spins in rougher runs has no final run on this structure."]}, "run_times": {"this_property": ["Our DFT code, r²SCAN+U single point, 178 runs (spin-polarised): from 70 s (24 atoms, 192 k-points) to 11 min (48 atoms, 96 k-points) on 16 vCPUs (AMD EPYC), summing to 16 h.", "Our DFT code, PBEsol+U single point, 3 runs (spin-polarised): from 11 s (24 atoms, 32 k-points) to 14 s (12 atoms, 252 k-points) on 16 vCPUs (AMD EPYC), summing to 37 s.", "Our DFT code, PBEsol+U single point, 2 runs (24 atoms, 18 k-points, spin-polarised, light settings): 17 to 21 s each on 4 vCPUs (AMD EPYC).", "Our DFT code, PBEsol+U search for the lowest filling of the orbitals, 2 runs (24 atoms, 8 k-points, spin-polarised, light settings): 22 s to 6.4 min each on 4 vCPUs (AMD EPYC).", "Our DFT code, PBEsol+U relaxation, 2 runs (24 atoms, spin-polarised): 33 s (112 k-points, 2 steps) and 50 s (32 k-points, 9 steps) on 16 vCPUs (AMD EPYC).", "Our DFT code, PBEsol+U single point with band energies, 3 runs (12 atoms, 252 k-points, spin-polarised): from 16 s (bands at 15 k-points) to 25 s (bands at 197 k-points) on 16 vCPUs (AMD EPYC), summing to 61 s.", "Our DFT code, PBEsol+U DFPT permittivity and Born charges with their ground state (12 atoms, 144 k-points, further k-points of its own for the field's response, spin-polarised): 3.2 min on 16 vCPUs (AMD EPYC).", "phonopy, phonon spectrum and thermal properties from given force constants (12 atoms): 5 s on 4 vCPUs (AMD EPYC).", "phonopy, phonon density of states from given force constants (12 atoms): 3 s on 4 vCPUs (AMD EPYC).", "Together these used 254 vCPU-hours."]}}